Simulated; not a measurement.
{"subject": "InAs with Ge on 3.12% of the As sites (5.6×10²⁰ cm⁻³)", "series": ["Dopants on 3.12% of the As sites of InAs (5.6×10²⁰ cm⁻³)", "Ge on As in InAs"], "host": {"name": "InAs", "space_group": "F-43m", "conventional_vectors_ang": {"a": [6.082, 0.0, 0.0], "b": [0.0, 6.082, 0.0], "c": [0.0, 0.0, 6.082]}, "about": "Its lattice was relaxed beforehand in our DFT code, with r²SCAN+rVV10.", "conduction_edge_at": "Γ", "valence_edge_at": "Γ"}, "cell": {"about": "One neutral dopant in a periodic cell with the undoped lattice, so the dopants form an ordered array, all of them substitutional, with no pairs, clusters or compensating defects. It doesn't show whether so much can be dissolved, or how much of it would be active in a real sample. In particular, one neutral dopant can't form a negative DX centre by taking another's electron.", "formula": "In32As31Ge", "nearest_dopants_apart_ang": 12.2, "vectors_ang": [[12.165, 0.0, 0.0], [0.0, 12.165, 0.0], [0.0, 0.0, 12.165]]}, "structure": {"method": "r²SCAN in VASP 6.6.1 (our patched build), on a k-mesh of 3×3×3, through Γ, with our own optimiser. PBEsol first relaxed 6 starts with no symmetry in a cell of 64 atoms: the dopant on its site, with its neighbours moved out or in, with a bond broken in either of two ways, and shaken. r²SCAN then relaxed the lowest few there, each with the symmetry that it nearly had, and the best once more with no symmetry and a bond stretched. A form with less symmetry is taken only if it's lower by about 0.03 eV. In r²SCAN, a dopant whose valence differs from the replaced atom's began with a moment, and unless one is given lost it, or was lower without it. A hybrid's own relaxation, which wasn't run, might trap a carrier that this leaves free.", "site": "As site, beside 4 In", "point_group": "-43m", "keeps_the_site's_symmetry": true, "dopant's_move_ang": 0.0, "bonds_ang": ["In 2.586", "In 2.586", "In 2.586", "In 2.586"], "the_replaced_atom's_bonds_ang": ["In 2.634", "In 2.634", "In 2.634", "In 2.634"], "atoms_near_the_dopant_ang": ["Ge 0.000 0.000 0.000", "In -1.493 -1.493 -1.493", "In -1.493 1.493 1.493", "In 1.493 -1.493 1.493", "In 1.493 1.493 -1.493"]}, "lattice_strain": {"method": "r²SCAN in VASP 6.6.1 (our patched build): the doped cell's stress, less the undoped cell's and corrected for the plane waves' cutoff and the forces left on its atoms, over the host's stiffness. This is the strain that would free the cell, to first order, averaged over the dopant's orientations. It includes the free carriers' own effect. The bands below are at the undoped lattice, and the gap's further change is the undoped host's under this strain, in r²SCAN.", "known_error": "Against measured lattices, for 17 dopants in Si, Ge, diamond, GaAs, GaSb and two oxides, the median error in the strain over the dopants' density was 0.25 Å³, or 9%, with every sign right, which passed our check. In those oxides, Nb's in SrTiO₃ was 1% too large, and Sn's in In₂O₃ 37% too small. It has no layered host.", "mean_linear_strain_percent": 0.017, "linear_strain_over_the_dopants'_density_ang3": 0.3, "gap's_further_change_eV": -0.003}, "bands": {"method": "Each method is a self-consistent run in VASP 6.6.1 (our patched build) on the structure above, with a Gaussian smearing of 0.08 eV and no spin–orbit coupling. Our own script unfolds its orbitals by projecting them on the host's Bloch states. A doped cell's band edge is where most of the weight of the host's edge state has gone, so the dopant's own states may lie in the gap beyond it. Where the dopant splits degenerate states, an edge or valley is the mean of those that fold onto one k-point of the cell. Changes are from the same cell with no dopant, and an edge's own shift is against the mean potential at the cores of the host's atoms beyond the dopant's neighbours. A share on an atom is that of the weight within all the atoms' spheres. Carriers count as free where over half of their orbital (or 35%, if that gives a whole number of them) lies on the host's few states nearest the edge, or nearly all on its nearest dozen, and the edge itself holds some. Two filled orbitals that share one such state evenly count as one. The plane waves reach 430 eV, with the PAW files As_GW, Ge_d_GW and In_d_GW. The undoped host's Fermi surface for that many carriers comes from fine k-meshes of its primitive cell, in the same method, at 0 K, and gives the rigid bands' values. The unfolded band's shift and slope at 4 pairs of k-points then give the values with the dopant, and those with the same carriers in a uniform background in its place. Those points lie away from the array's Bragg planes, on HSE06's surface for the nearest of 0.5, 1, 2 or 3 carriers in the cell. An ordered array also slows an orbital just by mixing in the host's states that it folds nearby, as a random alloy wouldn't. So the slope is divided by that which the same mixture of up to 14 of the nearest would have in the rigid bands. The Fermi level and the edges keep the array's repulsion between those states, except among nearly level ones, whose mean is taken. The optical mass is ne²/ε₀ωp², with ωp unscreened, so a measured plasma edge lies lower by about √ε∞. It has no enhancement by phonons. None of these functionals has the carriers' dynamical screening, which narrows a real doped crystal's gap, and only the hybrid has part of their exchange. The absorption edge is the lowest vertical transition that the carriers don't block, whether or not it's allowed, with no excitons or band tails. The band that holds no carriers is taken to shift as its edge does. The array folds host states near the valence edge onto each other, and the dopant's self-consistent potential mixes them. The scattering potential is the root-mean-square matrix element between those that first become nearly level, about 0.24 eV from the edge and 0.52 Å⁻¹ apart, times the cell's volume. Where a second band is nearly level at the same wavevector, the mean includes the element with it too, which may be zero by symmetry. In the Born approximation the rate of scattering between them goes as its square. It isn't a mobility, and says nothing of scattering between other states. It's left out where the dopant mixes them strongly with further levels.", "known_error": "The masses missed our check against measured plasma energies: for 10 pairs of host and dopant, HSE06's median error was 32%, and the meta-GGAs' 19 to 34%. In HSE06, Mo in In₂O₃ got no mass, and counts as a miss. P in Ge was within 1%, Sn in In₂O₃ about 10% too light, C in GaAs 45% too heavy, and Nb in SrTiO₃ 65% too light. Two labs' masses for Al in ZnO themselves differ by a factor of 1.8. The rise of the absorption edge, or of the Fermi level over the valence edge, missed our check: for 10 donors in oxides and GaN, HSE06's was always above the measured one, by a median of 0.24 eV, or 82%, and the meta-GGAs' by 0.23 to 0.29 eV. It had the right order in 39 of the 41 pairs of one lab's samples that differ by over 0.05 eV. The gap's narrowing by carriers missed our check: for Si in β-Ga₂O₃ and Zn in GaAs, HSE06 gave only about 12% of that inferred from measurements, and the meta-GGAs about 5%. In our tests on F in ZnO and Al in Si, a cutoff of 620 eV with finer grids moved the meta-GGAs' change of gap, Fermi level and mass by at most 1%. For Al in 54 atoms of Si, a finer k-mesh moved HSE06's by 3%, 1% and under 1%. The array's shape matters. For 147 dopants in two shapes of cell, scaled to one concentration, r²SCAN's change of gap differed by a median of 0.012 eV (28% of it), and for one in ten by over 0.04 eV, or more than its own size. Between two shapes of cell, for 120 donors and acceptors in r²SCAN, the dopant's effect on the Fermi level differed by a median of 0.006 eV (2% of its depth), and for one in ten by over 0.04 eV (9%). Its effect on the mass differed by under 4% of the mass for nine in ten. ", "HSE06, a screened hybrid": {"k_mesh": "2×2×2, shifted off Γ", "spin": "It was run without spin.", "outcome": "Each dopant gives 1 free hole to the host's valence band, or 5.6×10²⁰ cm⁻³.", "undoped_gap_eV": 0.385, "gap_change_eV": -0.053, "conduction_edge": {"shift_eV": 0.077, "weight_kept_percent": 99, "on_the_dopant_percent": 1.5}, "valence_edge": {"shift_eV": 0.13, "weight_kept_percent": 94, "on_the_dopant_percent": 6.5}, "free_holes": {"with_the_dopant": {"fermi_level_below_the_valence_edge_eV": 0.178, "fermi_level_below_the_conduction_edge_eV": 0.511, "absorption_edge's_rise_eV": 0.299, "optical_mass_in_electron_masses": 0.435, "unscreened_plasma_energy_eV": 1.33}, "undoped_in_a_uniform_background": {"gap_change_eV": -0.008, "fermi_level_below_the_valence_edge_eV": 0.193, "absorption_edge's_rise_eV": 0.359, "optical_mass_in_electron_masses": 0.44, "unscreened_plasma_energy_eV": 1.32}, "undoped_with_rigid_bands": {"fermi_level_below_the_valence_edge_eV": 0.19, "absorption_edge's_rise_eV": 0.364, "optical_mass_in_electron_masses": 0.442, "unscreened_plasma_energy_eV": 1.32, "states_at_the_fermi_level_per_eV_cm3": 4.5e+21}}, "band_at_the_fermi_surface": {"slope_over_the_undoped_band's": 1.02, "at_each_pair_of_k_points": [1.02, 1.03, 1.01, 1.01], "with_only_the_seven_nearest_put_down_to_the_array": 0.98, "with_the_array's_own_slowing": 0.91, "weight_kept_percent": 85, "on_the_dopant_percent": 8.2, "mostly_in_its_shell": "p", "on_the_replaced_atom_when_undoped_percent": 2.3}, "scattering_potential_for_holes_eV_ang3": 94.0}, "r²SCAN, a meta-GGA": {"k_mesh": "6×6×6, shifted off Γ", "spin": "It was run without spin.", "outcome": "Each dopant gives 1 free hole to the host's valence band, or 5.6×10²⁰ cm⁻³.", "gap_change_eV": -0.031, "conduction_edge": {"shift_eV": 0.078, "weight_kept_percent": 99, "on_the_dopant_percent": 1.4}, "valence_edge": {"shift_eV": 0.109, "weight_kept_percent": 94, "on_the_dopant_percent": 6.3}, "free_holes": {"with_the_dopant": {"fermi_level_below_the_valence_edge_eV": 0.168, "fermi_level_below_the_conduction_edge_eV": 0.271, "absorption_edge's_rise_eV": 0.309, "optical_mass_in_electron_masses": 0.459, "unscreened_plasma_energy_eV": 1.29}, "undoped_in_a_uniform_background": {"gap_change_eV": 0.01, "fermi_level_below_the_valence_edge_eV": 0.181, "absorption_edge's_rise_eV": 0.364, "optical_mass_in_electron_masses": 0.466, "unscreened_plasma_energy_eV": 1.28}, "undoped_with_rigid_bands": {"fermi_level_below_the_valence_edge_eV": 0.182, "absorption_edge's_rise_eV": 0.354, "optical_mass_in_electron_masses": 0.463, "unscreened_plasma_energy_eV": 1.29, "states_at_the_fermi_level_per_eV_cm3": 4.7e+21}, "rigid_bands'_change_with_spin_orbit_coupling": {"fermi_level's_depth_eV": 0.095, "optical_mass_percent": 25}}, "band_at_the_fermi_surface": {"slope_over_the_undoped_band's": 1.01, "at_each_pair_of_k_points": [1.01, 1.02, 1.0, 1.0], "with_only_the_seven_nearest_put_down_to_the_array": 0.97, "with_the_array's_own_slowing": 0.9, "weight_kept_percent": 85, "on_the_dopant_percent": 8.0, "mostly_in_its_shell": "p", "on_the_replaced_atom_when_undoped_percent": 2.3}, "scattering_potential_for_holes_eV_ang3": 86.0}, "TASK, a meta-GGA made for band gaps": {"k_mesh": "6×6×6, shifted off Γ", "spin": "It was run without spin.", "outcome": "Each dopant gives 1 free hole to the host's valence band, or 5.6×10²⁰ cm⁻³.", "gap_change_eV": -0.04, "conduction_edge": {"shift_eV": 0.08, "weight_kept_percent": 99, "on_the_dopant_percent": 1.6}, "valence_edge": {"shift_eV": 0.121, "weight_kept_percent": 93, "on_the_dopant_percent": 6.8}, "free_holes": {"with_the_dopant": {"fermi_level_below_the_valence_edge_eV": 0.171, "fermi_level_below_the_conduction_edge_eV": 0.805, "absorption_edge's_rise_eV": 0.295, "optical_mass_in_electron_masses": 0.448, "unscreened_plasma_energy_eV": 1.31}, "undoped_in_a_uniform_background": {"gap_change_eV": 0.012, "fermi_level_below_the_valence_edge_eV": 0.187, "absorption_edge's_rise_eV": 0.363, "optical_mass_in_electron_masses": 0.454, "unscreened_plasma_energy_eV": 1.3}, "undoped_with_rigid_bands": {"fermi_level_below_the_valence_edge_eV": 0.188, "absorption_edge's_rise_eV": 0.351, "optical_mass_in_electron_masses": 0.451, "unscreened_plasma_energy_eV": 1.3, "states_at_the_fermi_level_per_eV_cm3": 4.5e+21}}, "band_at_the_fermi_surface": {"slope_over_the_undoped_band's": 1.01, "at_each_pair_of_k_points": [1.01, 1.02, 1.0, 1.0], "with_only_the_seven_nearest_put_down_to_the_array": 0.96, "with_the_array's_own_slowing": 0.89, "weight_kept_percent": 84, "on_the_dopant_percent": 8.7, "mostly_in_its_shell": "p", "on_the_replaced_atom_when_undoped_percent": 2.3}, "scattering_potential_for_holes_eV_ang3": 96.0}, "LAK, a meta-GGA made for gaps and bonding": {"k_mesh": "6×6×6, shifted off Γ", "spin": "It was run without spin.", "outcome": "Each dopant gives 1 free hole to the host's valence band, or 5.6×10²⁰ cm⁻³.", "gap_change_eV": -0.047, "conduction_edge": {"shift_eV": 0.075, "weight_kept_percent": 99, "on_the_dopant_percent": 1.4}, "valence_edge": {"shift_eV": 0.122, "weight_kept_percent": 92, "on_the_dopant_percent": 7.1, "split_between": [{"shift_eV": -0.564, "weight_percent": 7}, {"shift_eV": 0.122, "weight_percent": 92}]}, "free_holes": {"with_the_dopant": {"fermi_level_below_the_valence_edge_eV": 0.159, "fermi_level_below_the_conduction_edge_eV": 0.705, "absorption_edge's_rise_eV": 0.267, "optical_mass_in_electron_masses": 0.478, "unscreened_plasma_energy_eV": 1.27}, "undoped_in_a_uniform_background": {"gap_change_eV": 0.004, "fermi_level_below_the_valence_edge_eV": 0.175, "absorption_edge's_rise_eV": 0.335, "optical_mass_in_electron_masses": 0.483, "unscreened_plasma_energy_eV": 1.26}, "undoped_with_rigid_bands": {"fermi_level_below_the_valence_edge_eV": 0.176, "absorption_edge's_rise_eV": 0.331, "optical_mass_in_electron_masses": 0.481, "unscreened_plasma_energy_eV": 1.26, "states_at_the_fermi_level_per_eV_cm3": 4.9e+21}}, "band_at_the_fermi_surface": {"slope_over_the_undoped_band's": 1.01, "at_each_pair_of_k_points": [1.01, 1.02, 1.0, 1.0], "with_only_the_seven_nearest_put_down_to_the_array": 0.96, "with_the_array's_own_slowing": 0.87, "weight_kept_percent": 82, "on_the_dopant_percent": 9.1, "mostly_in_its_shell": "p", "on_the_replaced_atom_when_undoped_percent": 2.3}, "scattering_potential_for_holes_eV_ang3": 96.0}}, "run_times": ["PBEsol relaxation of a doped cell in VASP, 6 runs (64 atoms): 142 to 288 s each on 16 vCPUs (AMD EPYC, Intel Xeon).", "r²SCAN relaxation of a doped cell in VASP, 3 runs (64 atoms): 1,348 to 5,848 s each on 32 vCPUs (AMD EPYC).", "r²SCAN bands of the doped cell in VASP (64 atoms): 1,281 s on 32 vCPUs (Intel Xeon).", "r²SCAN stress of the doped cell in VASP (64 atoms): 1,701 s on 32 vCPUs (AMD EPYC).", "r²SCAN stress of the undoped cell in VASP (64 atoms): 1,606 s on 32 vCPUs (AMD EPYC).", "r²SCAN bands of the undoped cell in VASP (64 atoms): 2,190 s on 32 vCPUs (AMD EPYC).", "r²SCAN bands of the undoped cell with carriers in a uniform background in VASP (64 atoms): 1,220 s on 32 vCPUs (AMD EPYC).", "TASK bands of the doped cell in VASP (64 atoms): 3,761 s on 32 vCPUs (AMD EPYC).", "TASK bands of the undoped cell in VASP (64 atoms): 3,173 s on 32 vCPUs (AMD EPYC).", "TASK bands of the undoped cell with carriers in a uniform background in VASP (64 atoms): 1,804 s on 32 vCPUs (AMD EPYC).", "LAK bands of the doped cell in VASP (64 atoms): 1,375 s on 32 vCPUs (Intel Xeon).", "LAK bands of the undoped cell in VASP (64 atoms): 2,743 s on 32 vCPUs (Intel Xeon).", "LAK bands of the undoped cell with carriers in a uniform background in VASP (64 atoms): 2,039 s on 32 vCPUs (AMD EPYC).", "HSE06 bands of the doped cell in VASP (64 atoms): 12,703 s on 32 vCPUs (AMD EPYC).", "HSE06 bands of the undoped cell in VASP (64 atoms): 10,784 s on 32 vCPUs (AMD EPYC).", "HSE06 bands of the undoped cell with carriers in a uniform background in VASP (64 atoms): 10,832 s on 32 vCPUs (AMD EPYC)."]}